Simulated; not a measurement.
{"formula": "Ba2RhIn2", "space_group": "C2/m", "property": "orbital make-up of the electronic states", "method": {"name": "r²SCAN, with Löwdin's projections of the states", "program": "our DFT code", "known_error": "In our tests on 61 crystals, our DFT code and VASP agreed within 0.05 eV on a centre and 1 point on a share nine times in ten, but another choice of orbitals often changes a share by 10 to 60% of itself, and typically moves a centre by 0.1 eV, or by 0.3 for an early metal's d and 0.7 for a metal's p."}, "notes": ["Our DFT code projects the states on free atoms' orbitals, made orthogonal by Löwdin's method, and our own script averages over energy, so counts and shares are approximate.", "A shell's centre is the mean energy of the middle 80% of its filled states, over all its element's atoms, and its marks are the means around their 10% and 90% points. Its count includes its share of the bonds, so a formally empty shell has one too.", "Energies are from the Fermi level, and states are counted down to −12 eV, or −17 for Ba 5p, In 5s and In 5p. A shell may have gaps between its marks, so its centre is a mean and needn't be a level. Weight in a distant band can pull a mark far out, and the centre too.", "Densities of states are of both spins, and are converged to about 5%, except beside narrow peaks and in dips. Those at the Fermi level are averaged over about 0.1 eV, so beside a steep edge they take in its tail.", "The rest of the states lies in shells that aren't named, such as most elements' outer s, or in no orbital, as between the atoms. Most metals' empty p shells aren't projected on, so their neighbours' counts and shares take in part of that weight.", "The empty d shell of Ba is projected on for the shares, and not for the counts.", "The d shell of Ba is wide enough to take in part of the neighbours' states, so its weight at the Fermi level can be too high.", "These states are calculated without spin–orbit coupling, which would split Ba 5p and In 5p."], "values": {"filled_shells": {"Ba 5p": {"electrons_per_atom": 5.9, "centre_eV": -13.93, "lower_mark_eV": -14.3, "upper_mark_eV": -13.7}, "Rh 4d": {"electrons_per_atom": 8.7, "centre_eV": -1.81, "lower_mark_eV": -2.8, "upper_mark_eV": -1.0}, "In 5s": {"electrons_per_atom": 1.5, "centre_eV": -5.27, "lower_mark_eV": -6.8, "upper_mark_eV": -2.5}, "In 5p": {"electrons_per_atom": 2.4, "centre_eV": -1.7, "lower_mark_eV": -6.2, "upper_mark_eV": -0.2}}, "states_at_the_fermi_level_per_eV_per_atom": 0.63, "mean_states_per_eV_per_atom_in_ranges_from_the_fermi_level": {"−1.5 to 0 eV": 0.72, "−0.3 to 0 eV": 0.75, "0 to 0.3 eV": 0.67, "0 to 1.5 eV": 0.75}, "shares_at_the_fermi_level_percent": {"In 5p": 43, "Ba 5d": 30, "Rh 4d": 16, "In 5s": 3, "the rest": 8}, "states_at_the_fermi_level_per_eV_per_atom_of_its_element": {"Ba 5d": 0.48, "Rh 4d": 0.5, "In 5s": 0.047, "In 5p": 0.68}}, "structure": {"cell": {"a": 13.026, "b": 4.358, "c": 12.481, "beta": 114.05}, "sites": [["Ba", "4i", 0.0034, 0, 0.1553], ["Ba", "4i", 0.1971, 0, 0.6304], ["Rh", "4i", 0.3197, 0, 0.1761], ["In", "4i", 0.3009, 0, 0.9427], ["In", "4i", 0.4823, 0, 0.6165]], "relaxed_in": "r²SCAN", "starting_structure": "a calculated one from the Alexandria database"}, "ground_state": {"method": "r²SCAN", "program": "our DFT code", "energy_above_hull_meV_per_atom": 29, "magnetic_order": "none"}, "notes_on_the_results": {"notes": ["Within 1.5 eV of the Fermi level the density of states, per eV and atom and averaged over about 0.1 eV, is highest (1.40) at the lower end of that range. Within 1.5 eV of the Fermi level it is lowest (0.53) at −0.65 eV."]}, "run_times": {"this_property": ["Our DFT code, r²SCAN single point with density of states, 2 runs (10 atoms, 9×9×9 k-mesh, 16×16×16 k-mesh for the density of states): 2.8 to 3.5 min each on 16 vCPUs (AMD EPYC).", "Of these, the runs added for the analysis of the shells (methods run: r²SCAN) used 55 vCPU-minutes.", "Of these, the runs added for the analysis of the Fermi level (methods run: r²SCAN) used 45 vCPU-minutes.", "A calculation may also rest on runs that weren't added for it."]}}